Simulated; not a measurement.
{"formula": "SrCa2Zn", "space_group": "P4mm", "property": "relaxed structure and formation energy", "method": {"name": "r²SCAN", "program": "dft", "known_error": "On alloys and other crystals with few anions or none in our tests, it missed measured formation enthalpies by 0.05 eV per atom and volumes by 1.5% on average. Its competing phases and elements may have used any of our builds. Put on one zero, their energies agreed within 0.13 meV per atom in nine of ten, but about one magnetic run in fifty ended in another state."}, "notes": ["A learned potential took the relaxation's first steps, and DFT finished it. No distortion of lower symmetry was looked for, except any that an order of spins or orbitals brings, so the crystal may be unstable against one.", "The hull is built from a list of measured and predicted phases of these elements, in the same method. Most of those were relaxed by a learned potential and then loosely by DFT, which in a few left the potential's cell as it was.", "The states at the Fermi level are averaged over about 0.1 eV.", "A label such as Ca1 counts that element's sites, in the structure's order.", "The formation energy is relative to fcc Sr (ferromagnetic in r²SCAN, unlike the real metal; the moments lower that metal by about 8 meV per Sr atom), fcc Ca and hcp Zn.", "Our list of phases has no other structure of this formula, so none was compared."], "values": {"formation_energy_eV_per_atom": -0.1, "energy_above_hull_meV_per_atom": 31, "cohesive_energy_eV_per_atom": 1.96, "band_gap_eV": 0.0, "states_at_fermi_level_per_eV_per_atom": 0.93, "unenhanced_sommerfeld_coefficient_mJ_per_K2_per_mol_of_atoms": 2.19, "density_g_per_cm3": 2.69, "volume_Å3_per_atom": 36.05, "magnetic_order": "none", "dimensions_of_bonding": 3, "is_polar": true, "nearest_neighbours_Å": {"Ca–Zn": 3.18, "Sr–Zn": 3.37, "Ca–Ca": 3.85}, "neighbours": {"Sr": "4 Zn at 3.37 Å, 5 Ca (1 at 3.62 and 4 at 4.20 Å) and 4 Sr at 3.85 Å", "Ca1": "4 Zn at 3.18 Å, 1 Sr at 3.62 Å and 8 Ca (4 at 3.85 and 4 at 3.97 Å)", "Ca2": "8 Ca (4 at 3.85 and 4 at 3.97 Å) and 4 Sr at 4.20 Å", "Zn": "4 Ca at 3.18 Å and 4 Sr at 3.37 Å"}, "shortest_distances_of_other_pairs_Å": {"Zn–Zn": 3.85}, "lowest_mixture_of_other_formulas": [{"formula": "Ca5Zn3", "space_group": "I4/mcm", "share_of_atoms": 0.5, "formation_energy_eV_per_atom": -0.191, "structure_is_from": "the Materials Project"}, {"formula": "Sr2Ca", "space_group": "P-3m1", "share_of_atoms": 0.375, "formation_energy_eV_per_atom": -0.01, "structure_is_from": "our own calculations"}, {"formula": "CaZn", "space_group": "Pnma", "share_of_atoms": 0.125, "formation_energy_eV_per_atom": -0.252, "structure_is_by_analogy": true}], "energy_above_that_mixture_meV_per_atom": 31}, "structure": {"cell": {"a": 3.853, "c": 9.713}, "sites": [["Sr", "1a", 0, 0, 0], ["Ca", "1a", 0, 0, 0.3729], ["Ca", "1b", 0.5, 0.5, 0.6704], ["Zn", "1b", 0.5, 0.5, 0.2041]], "relaxed_in": "r²SCAN", "before_relaxation": {"source": "a calculated one from the Alexandria database", "space_group": "P4mm", "cell": {"a": 3.851, "c": 9.667}, "sites": [["Sr", "1a", 0, 0, 0], ["Ca", "1a", 0, 0, 0.3796], ["Ca", "1b", 0.5, 0.5, 0.6744], ["Zn", "1b", 0.5, 0.5, 0.2074]]}}, "notes_on_the_results": {"notes": ["The relaxed crystal is itself among the listed phases, one from Alexandria.", "No lower state came from starting with parallel or opposed spins. The relaxation ended with a net 0.09 μB in its cell of 4 atoms, which counts as only a trace, so the final run had no spin."]}, "run_times": {"relaxation_and_ground_state": ["The learned potential PET-MAD, first guess at the structure, which DFT may not use (4 atoms): 12 s on 4 vCPUs (Intel Xeon).", "r²SCAN single point, 7 runs: from 4 s (4 atoms, 256 k-points, light settings) to 34 s (8 atoms, 128 k-points, spin-polarised, light settings) on 4 vCPUs, summing to 1.7 min.", "r²SCAN relaxation, 2 runs (4 atoms, 5 steps): 35 s (1,440 k-points) and 3.9 min (256 k-points, spin-polarised) on 4 vCPUs.", "r²SCAN single point with band energies (4 atoms, 294 k-points, bands at 160 k-points): 13 s on 4 vCPUs (Intel Xeon 6975P-C).", "Together these used 27 vCPU-minutes."]}}